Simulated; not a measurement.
{"series": "the passivants of one O vacancy (at O180, a vacancy of O) in a stack of amorphous SiO₂ on amorphous InGaZnO₄, by the passivant", "what_changes": "the passivant", "about": "These values are gathered from the members' own records, and the series may have further members that aren't given here. A pair of members is compared in the methods that have both. The methods disagree on it if two put it in opposite orders, each by more than any stated margin, and it's otherwise too close to tell if one is within that margin. Signs are counted likewise. A percentage is null where the mean size is within the margin. Agreement between methods doesn't show that they're right.", "quantities": [{"quantity": "the binding energy against the free atoms or radicals, in eV, with the Fermi level at mid-gap in amorphous InGaZnO₄", "methods_and_checks": ["Plane-wave PAW DFT, with waves that fade out about a cutoff of 510 eV and end at 561, the one k-point (¼, ¼, ¼) and 0.01 eV of Gaussian smearing. The meta-GGA r²SCAN and the screened hybrid HSE06 each relaxed all the atoms, at a fixed lattice. The learned potential PET-MAD proposed the forms. Each defect is in its lowest held charge, and a group such as OH is whole unless a note says otherwise. A layer's band edges are calculated apart, in the same functional on a k-mesh, and lined up by the potential at its inner atoms. They are the bulk material's, and lack a thin layer's confinement, though a monolayer's are those of the lone sheet. A crystal's have r²SCAN's shift from spin–orbit coupling, which nothing else has, and a glass's lie in the tails of its bands. Against 10 measured activation energies of H₂'s reaction with dangling bonds and of the H's loss, with zero-point terms, HSE06 was 0.35 eV off on average (16% of their size). That missed our marks, but beat predicting no change between like cases. The others' mean misses were: HISS 0.36 eV (17%), r²SCAN 0.39 eV (18%). At the Si and Ge of a channel, its barriers counted from H₂ in the gas were on average 0.33 eV too low (21%), and its energies to free an H atom 0.48 eV too high (18%). Some of the measured barriers count from H₂ dissolved in the oxide, which could move that first error by 0.1 eV (6%) either way. Those are all in Si, SiGe, SiC or SiO₂, and no other material's, passivant's or step's energy was checked. r²SCAN's anharmonic X–H stretches were on average 2.6% from 12 measured ones, some of them on free surfaces. That failed our check, as it did no better between like cases than predicting no change. Against 10 measured levels of dangling bonds at Si and SiC under SiO₂, HSE06 was 0.58 eV off on average (28% of the gap). That failed our check, as it did no better between like cases than predicting no change. On Si its +1/0 levels were on average 0.31 eV too low (28%), and its 0/−1 levels 0.13 eV too high (12%). On SiC those of a C adatom over a second-layer C, which may not be the measured centre, were 2.01 eV too high (62%). Against 46 measured levels of main-group defects in bulk crystals, placed in the middle of such stacks' channels, HSE06 gave a value for 43, and was 0.13 eV off on average (7% of the gap). That missed our marks, but beat predicting no change between like cases. Against 24 measured levels of transition metals placed likewise, HSE06 was 0.18 eV off on average (13% of the gap). That passed our check. Against 9 measured levels in insulators, which are less surely assigned, HSE06 gave a value for 7, and was 0.54 eV off on average (8% of the insulator's calculated gap), mostly too low. That missed our marks, but beat predicting no change between like cases. Against 36 measured valence offsets at insulators, HSE06 was 0.73 eV off on average (36% of their size), mostly too low. That missed our marks, but beat predicting no change between like cases. HSE06's isotropic hyperfine couplings were a median of 22% from 9 measured ones. That missed our marks, but beat predicting no change between like cases. For amorphous SiO₂ on amorphous InGaZnO₄, the HSE06 barrier for holes from amorphous InGaZnO₄ into amorphous SiO₂, as a mean over its interfaces, is 0.81 eV (51%) under one laboratory's measurement."], "members": [{"member": "F", "note": "At mid-gap HSE06 has the charge +2 when bare, and +1 with the passivant. Bare: In r²SCAN charge +2 lies 1.98 eV lower, by its relaxation alone, once the defect has moved to a site nearby, which isn't counted here. Bare: In charge +1 the atoms ended in different forms in HSE06 and r²SCAN, so part of their difference is one of structure. ", "HSE06": 5.8, "HISS": 5.82, "r²SCAN": 6.38}, {"member": "H", "note": "At mid-gap HSE06 has the charge +2 when bare, and +3 with the passivant. In HSE06's charge +3 the passivant has left the vacancy's neighbours, and bonds only to O92. The vacancy has itself moved or spread, so that charge's energies and levels include a rearrangement. In HSE06's charge +2 the passivant has left the vacancy's neighbours, and bonds only to O92. That charge's energies and levels are those of the open vacancy with the passivant beside it. In HSE06's charge +1 the passivant has left the vacancy's neighbours, and bonds only to O90. That charge's energies and levels are those of the open vacancy with the passivant beside it. This site's other passivants may count from the higher form, so their energies needn't compare with these. Bare: In HSE06's charge +2 the form given has rebonded, so that the defect left the site at which it was made, or spread into the glass. A level to a charge that stayed includes that rearrangement, which needn't be undone when the carrier returns. Bare: In r²SCAN charge +2 lies 0.30 eV lower, by its relaxation alone, once the defect has moved in another way, which isn't counted here. Bare: In charge +1 the atoms ended in different forms in HSE06 and r²SCAN, so part of their difference is one of structure. Bare: In HSE06's charge −1 and −2 the stack has rebonded well beyond the defect, and an atom over 5 Å away has moved by over 1 Å. Its energy and levels include that rearrangement. With the passivant: In HSE06 these atoms have left their sites in the clean stack, by up to 2.5 Å: in charge +3, O211 and O217. The energies and levels of such a charge include that rearrangement. With the passivant: In HSE06's charge +3, −1, −2 and −3 the stack has rebonded well beyond the defect, and an atom over 5 Å away has moved by over 1 Å. Its energy and levels include that rearrangement.", "HSE06": 3.34, "HISS": 3.54, "r²SCAN": 3.11}], "agreement": {"margin": 0.05, "all methods": {"on_each_member's_sign": {"agree": 2, "disagree": 0}, "on_each_pair's_order": {"agree": 1, "disagree": 0}}, "HISS against HSE06": {"on_each_member's_sign": {"agree": 2, "disagree": 0}, "on_each_pair's_order": {"agree": 1, "disagree": 0}, "mean_difference": 0.11, "mean_absolute_difference_as_percent_of_the_mean_size": 2.4, "mean_absolute_difference_in_changes_between_members_as_percent_of_their_mean_size": 7.3}, "r²SCAN against HSE06": {"on_each_member's_sign": {"agree": 2, "disagree": 0}, "on_each_pair's_order": {"agree": 1, "disagree": 0}, "mean_difference": 0.175, "mean_absolute_difference_as_percent_of_the_mean_size": 8.9, "mean_absolute_difference_in_changes_between_members_as_percent_of_their_mean_size": 32.9}}}, {"quantity": "the energy that passivation takes up, in eV, with atoms exchanged with their elements and the Fermi level at mid-gap in amorphous InGaZnO₄", "methods_and_checks": ["Plane-wave PAW DFT, with waves that fade out about a cutoff of 510 eV and end at 561, the one k-point (¼, ¼, ¼) and 0.01 eV of Gaussian smearing. The meta-GGA r²SCAN and the screened hybrid HSE06 each relaxed all the atoms, at a fixed lattice. The learned potential PET-MAD proposed the forms. Each defect is in its lowest held charge, and a group such as OH is whole unless a note says otherwise. A layer's band edges are calculated apart, in the same functional on a k-mesh, and lined up by the potential at its inner atoms. They are the bulk material's, and lack a thin layer's confinement, though a monolayer's are those of the lone sheet. A crystal's have r²SCAN's shift from spin–orbit coupling, which nothing else has, and a glass's lie in the tails of its bands. Against 10 measured activation energies of H₂'s reaction with dangling bonds and of the H's loss, with zero-point terms, HSE06 was 0.35 eV off on average (16% of their size). That missed our marks, but beat predicting no change between like cases. The others' mean misses were: HISS 0.36 eV (17%), r²SCAN 0.39 eV (18%). At the Si and Ge of a channel, its barriers counted from H₂ in the gas were on average 0.33 eV too low (21%), and its energies to free an H atom 0.48 eV too high (18%). Some of the measured barriers count from H₂ dissolved in the oxide, which could move that first error by 0.1 eV (6%) either way. Those are all in Si, SiGe, SiC or SiO₂, and no other material's, passivant's or step's energy was checked. r²SCAN's anharmonic X–H stretches were on average 2.6% from 12 measured ones, some of them on free surfaces. That failed our check, as it did no better between like cases than predicting no change. Against 10 measured levels of dangling bonds at Si and SiC under SiO₂, HSE06 was 0.58 eV off on average (28% of the gap). That failed our check, as it did no better between like cases than predicting no change. On Si its +1/0 levels were on average 0.31 eV too low (28%), and its 0/−1 levels 0.13 eV too high (12%). On SiC those of a C adatom over a second-layer C, which may not be the measured centre, were 2.01 eV too high (62%). Against 46 measured levels of main-group defects in bulk crystals, placed in the middle of such stacks' channels, HSE06 gave a value for 43, and was 0.13 eV off on average (7% of the gap). That missed our marks, but beat predicting no change between like cases. Against 24 measured levels of transition metals placed likewise, HSE06 was 0.18 eV off on average (13% of the gap). That passed our check. Against 9 measured levels in insulators, which are less surely assigned, HSE06 gave a value for 7, and was 0.54 eV off on average (8% of the insulator's calculated gap), mostly too low. That missed our marks, but beat predicting no change between like cases. Against 36 measured valence offsets at insulators, HSE06 was 0.73 eV off on average (36% of their size), mostly too low. That missed our marks, but beat predicting no change between like cases. HSE06's isotropic hyperfine couplings were a median of 22% from 9 measured ones. That missed our marks, but beat predicting no change between like cases. For amorphous SiO₂ on amorphous InGaZnO₄, the HSE06 barrier for holes from amorphous InGaZnO₄ into amorphous SiO₂, as a mean over its interfaces, is 0.81 eV (51%) under one laboratory's measurement."], "members": [{"member": "F", "note": "At mid-gap HSE06 has the charge +2 when bare, and +1 with the passivant. Bare: In r²SCAN charge +2 lies 1.98 eV lower, by its relaxation alone, once the defect has moved to a site nearby, which isn't counted here. Bare: In charge +1 the atoms ended in different forms in HSE06 and r²SCAN, so part of their difference is one of structure. ", "HSE06": -5.02, "HISS": -5.17, "r²SCAN": -5.53}, {"member": "H", "note": "At mid-gap HSE06 has the charge +2 when bare, and +3 with the passivant. In HSE06's charge +3 the passivant has left the vacancy's neighbours, and bonds only to O92. The vacancy has itself moved or spread, so that charge's energies and levels include a rearrangement. In HSE06's charge +2 the passivant has left the vacancy's neighbours, and bonds only to O92. That charge's energies and levels are those of the open vacancy with the passivant beside it. In HSE06's charge +1 the passivant has left the vacancy's neighbours, and bonds only to O90. That charge's energies and levels are those of the open vacancy with the passivant beside it. This site's other passivants may count from the higher form, so their energies needn't compare with these. Bare: In HSE06's charge +2 the form given has rebonded, so that the defect left the site at which it was made, or spread into the glass. A level to a charge that stayed includes that rearrangement, which needn't be undone when the carrier returns. Bare: In r²SCAN charge +2 lies 0.30 eV lower, by its relaxation alone, once the defect has moved in another way, which isn't counted here. Bare: In charge +1 the atoms ended in different forms in HSE06 and r²SCAN, so part of their difference is one of structure. Bare: In HSE06's charge −1 and −2 the stack has rebonded well beyond the defect, and an atom over 5 Å away has moved by over 1 Å. Its energy and levels include that rearrangement. With the passivant: In HSE06 these atoms have left their sites in the clean stack, by up to 2.5 Å: in charge +3, O211 and O217. The energies and levels of such a charge include that rearrangement. With the passivant: In HSE06's charge +3, −1, −2 and −3 the stack has rebonded well beyond the defect, and an atom over 5 Å away has moved by over 1 Å. Its energy and levels include that rearrangement.", "HSE06": -1.08, "HISS": -1.27, "r²SCAN": -0.78}], "agreement": {"margin": 0.05, "all methods": {"on_each_member's_sign": {"agree": 2, "disagree": 0}, "on_each_pair's_order": {"agree": 1, "disagree": 0}}, "HISS against HSE06": {"on_each_member's_sign": {"agree": 2, "disagree": 0}, "on_each_pair's_order": {"agree": 1, "disagree": 0}, "mean_difference": -0.17, "mean_absolute_difference_as_percent_of_the_mean_size": 5.6, "mean_absolute_difference_in_changes_between_members_as_percent_of_their_mean_size": 1.0}, "r²SCAN against HSE06": {"on_each_member's_sign": {"agree": 2, "disagree": 0}, "on_each_pair's_order": {"agree": 1, "disagree": 0}, "mean_difference": -0.105, "mean_absolute_difference_as_percent_of_the_mean_size": 13.3, "mean_absolute_difference_in_changes_between_members_as_percent_of_their_mean_size": 20.6}}}, {"quantity": "the level +1/0 with the passivant, in eV over the valence edge of amorphous InGaZnO₄", "methods_and_checks": ["Plane-wave PAW DFT, with waves that fade out about a cutoff of 510 eV and end at 561, the one k-point (¼, ¼, ¼) and 0.01 eV of Gaussian smearing. The meta-GGA r²SCAN and the screened hybrid HSE06 each relaxed all the atoms, at a fixed lattice. The learned potential PET-MAD proposed the forms. Each defect is in its lowest held charge, and a group such as OH is whole unless a note says otherwise. A layer's band edges are calculated apart, in the same functional on a k-mesh, and lined up by the potential at its inner atoms. They are the bulk material's, and lack a thin layer's confinement, though a monolayer's are those of the lone sheet. A crystal's have r²SCAN's shift from spin–orbit coupling, which nothing else has, and a glass's lie in the tails of its bands. Against 10 measured activation energies of H₂'s reaction with dangling bonds and of the H's loss, with zero-point terms, HSE06 was 0.35 eV off on average (16% of their size). That missed our marks, but beat predicting no change between like cases. The others' mean misses were: HISS 0.36 eV (17%), r²SCAN 0.39 eV (18%). At the Si and Ge of a channel, its barriers counted from H₂ in the gas were on average 0.33 eV too low (21%), and its energies to free an H atom 0.48 eV too high (18%). Some of the measured barriers count from H₂ dissolved in the oxide, which could move that first error by 0.1 eV (6%) either way. Those are all in Si, SiGe, SiC or SiO₂, and no other material's, passivant's or step's energy was checked. r²SCAN's anharmonic X–H stretches were on average 2.6% from 12 measured ones, some of them on free surfaces. That failed our check, as it did no better between like cases than predicting no change. Against 10 measured levels of dangling bonds at Si and SiC under SiO₂, HSE06 was 0.58 eV off on average (28% of the gap). That failed our check, as it did no better between like cases than predicting no change. On Si its +1/0 levels were on average 0.31 eV too low (28%), and its 0/−1 levels 0.13 eV too high (12%). On SiC those of a C adatom over a second-layer C, which may not be the measured centre, were 2.01 eV too high (62%). Against 46 measured levels of main-group defects in bulk crystals, placed in the middle of such stacks' channels, HSE06 gave a value for 43, and was 0.13 eV off on average (7% of the gap). That missed our marks, but beat predicting no change between like cases. Against 24 measured levels of transition metals placed likewise, HSE06 was 0.18 eV off on average (13% of the gap). That passed our check. Against 9 measured levels in insulators, which are less surely assigned, HSE06 gave a value for 7, and was 0.54 eV off on average (8% of the insulator's calculated gap), mostly too low. That missed our marks, but beat predicting no change between like cases. Against 36 measured valence offsets at insulators, HSE06 was 0.73 eV off on average (36% of their size), mostly too low. That missed our marks, but beat predicting no change between like cases. HSE06's isotropic hyperfine couplings were a median of 22% from 9 measured ones. That missed our marks, but beat predicting no change between like cases. For amorphous SiO₂ on amorphous InGaZnO₄, the HSE06 barrier for holes from amorphous InGaZnO₄ into amorphous SiO₂, as a mean over its interfaces, is 0.81 eV (51%) under one laboratory's measurement."], "members": [{"member": "F", "note": "In HSE06 these two charges are never the lowest together. Bare: In r²SCAN charge +2 lies 1.98 eV lower, by its relaxation alone, once the defect has moved to a site nearby, which isn't counted here. Bare: In charge +1 the atoms ended in different forms in HSE06 and r²SCAN, so part of their difference is one of structure. ", "HSE06": 3.34, "HISS": 4.08, "TASK": 2.56, "r²SCAN": 2.31}, {"member": "H", "note": "In HSE06 these two charges are never the lowest together. In HSE06's charge +3 the passivant has left the vacancy's neighbours, and bonds only to O92. The vacancy has itself moved or spread, so that charge's energies and levels include a rearrangement. In HSE06's charge +2 the passivant has left the vacancy's neighbours, and bonds only to O92. That charge's energies and levels are those of the open vacancy with the passivant beside it. In HSE06's charge +1 the passivant has left the vacancy's neighbours, and bonds only to O90. That charge's energies and levels are those of the open vacancy with the passivant beside it. This site's other passivants may count from the higher form, so their energies needn't compare with these. Bare: In HSE06's charge +2 the form given has rebonded, so that the defect left the site at which it was made, or spread into the glass. A level to a charge that stayed includes that rearrangement, which needn't be undone when the carrier returns. Bare: In r²SCAN charge +2 lies 0.30 eV lower, by its relaxation alone, once the defect has moved in another way, which isn't counted here. Bare: In charge +1 the atoms ended in different forms in HSE06 and r²SCAN, so part of their difference is one of structure. Bare: In HSE06's charge −1 and −2 the stack has rebonded well beyond the defect, and an atom over 5 Å away has moved by over 1 Å. Its energy and levels include that rearrangement. With the passivant: In HSE06 these atoms have left their sites in the clean stack, by up to 2.5 Å: in charge +3, O211 and O217. The energies and levels of such a charge include that rearrangement. With the passivant: In HSE06's charge +3, −1, −2 and −3 the stack has rebonded well beyond the defect, and an atom over 5 Å away has moved by over 1 Å. Its energy and levels include that rearrangement.", "HSE06": 3.29, "HISS": 3.79, "TASK": 2.11, "r²SCAN": 2.27}], "agreement": {"margin": 0.05, "HISS against HSE06": {"on_each_member's_sign": {"agree": 2, "disagree": 0}, "on_each_pair's_order": {"agree": 0, "disagree": 0, "too_close_to_tell": 1}, "mean_difference": 0.62, "mean_absolute_difference_as_percent_of_the_mean_size": 18.7, "mean_absolute_difference_in_changes_between_members_as_percent_of_their_mean_size": null}, "TASK against HSE06": {"on_each_member's_sign": {"agree": 2, "disagree": 0}, "on_each_pair's_order": {"agree": 0, "disagree": 0, "too_close_to_tell": 1}, "mean_difference": -0.98, "mean_absolute_difference_as_percent_of_the_mean_size": 29.6, "mean_absolute_difference_in_changes_between_members_as_percent_of_their_mean_size": null}, "r²SCAN against HSE06": {"on_each_member's_sign": {"agree": 2, "disagree": 0}, "on_each_pair's_order": {"agree": 0, "disagree": 0, "too_close_to_tell": 1}, "mean_difference": -1.02, "mean_absolute_difference_as_percent_of_the_mean_size": 30.9, "mean_absolute_difference_in_changes_between_members_as_percent_of_their_mean_size": null}}}, {"quantity": "the level +1/−1 with the passivant, in eV over the valence edge of amorphous InGaZnO₄", "methods_and_checks": ["Plane-wave PAW DFT, with waves that fade out about a cutoff of 510 eV and end at 561, the one k-point (¼, ¼, ¼) and 0.01 eV of Gaussian smearing. The meta-GGA r²SCAN and the screened hybrid HSE06 each relaxed all the atoms, at a fixed lattice. The learned potential PET-MAD proposed the forms. Each defect is in its lowest held charge, and a group such as OH is whole unless a note says otherwise. A layer's band edges are calculated apart, in the same functional on a k-mesh, and lined up by the potential at its inner atoms. They are the bulk material's, and lack a thin layer's confinement, though a monolayer's are those of the lone sheet. A crystal's have r²SCAN's shift from spin–orbit coupling, which nothing else has, and a glass's lie in the tails of its bands. Against 10 measured activation energies of H₂'s reaction with dangling bonds and of the H's loss, with zero-point terms, HSE06 was 0.35 eV off on average (16% of their size). That missed our marks, but beat predicting no change between like cases. The others' mean misses were: HISS 0.36 eV (17%), r²SCAN 0.39 eV (18%). At the Si and Ge of a channel, its barriers counted from H₂ in the gas were on average 0.33 eV too low (21%), and its energies to free an H atom 0.48 eV too high (18%). Some of the measured barriers count from H₂ dissolved in the oxide, which could move that first error by 0.1 eV (6%) either way. Those are all in Si, SiGe, SiC or SiO₂, and no other material's, passivant's or step's energy was checked. r²SCAN's anharmonic X–H stretches were on average 2.6% from 12 measured ones, some of them on free surfaces. That failed our check, as it did no better between like cases than predicting no change. Against 10 measured levels of dangling bonds at Si and SiC under SiO₂, HSE06 was 0.58 eV off on average (28% of the gap). That failed our check, as it did no better between like cases than predicting no change. On Si its +1/0 levels were on average 0.31 eV too low (28%), and its 0/−1 levels 0.13 eV too high (12%). On SiC those of a C adatom over a second-layer C, which may not be the measured centre, were 2.01 eV too high (62%). Against 46 measured levels of main-group defects in bulk crystals, placed in the middle of such stacks' channels, HSE06 gave a value for 43, and was 0.13 eV off on average (7% of the gap). That missed our marks, but beat predicting no change between like cases. Against 24 measured levels of transition metals placed likewise, HSE06 was 0.18 eV off on average (13% of the gap). That passed our check. Against 9 measured levels in insulators, which are less surely assigned, HSE06 gave a value for 7, and was 0.54 eV off on average (8% of the insulator's calculated gap), mostly too low. That missed our marks, but beat predicting no change between like cases. Against 36 measured valence offsets at insulators, HSE06 was 0.73 eV off on average (36% of their size), mostly too low. That missed our marks, but beat predicting no change between like cases. HSE06's isotropic hyperfine couplings were a median of 22% from 9 measured ones. That missed our marks, but beat predicting no change between like cases. For amorphous SiO₂ on amorphous InGaZnO₄, the HSE06 barrier for holes from amorphous InGaZnO₄ into amorphous SiO₂, as a mean over its interfaces, is 0.81 eV (51%) under one laboratory's measurement."], "members": [{"member": "F", "note": "Bare: In r²SCAN charge +2 lies 1.98 eV lower, by its relaxation alone, once the defect has moved to a site nearby, which isn't counted here. Bare: In charge +1 the atoms ended in different forms in HSE06 and r²SCAN, so part of their difference is one of structure. ", "HSE06": 2.84, "HISS": 3.45, "TASK": 2.03, "r²SCAN": 1.92}, {"member": "H", "note": "In HSE06's charge +3 the passivant has left the vacancy's neighbours, and bonds only to O92. The vacancy has itself moved or spread, so that charge's energies and levels include a rearrangement. In HSE06's charge +2 the passivant has left the vacancy's neighbours, and bonds only to O92. That charge's energies and levels are those of the open vacancy with the passivant beside it. In HSE06's charge +1 the passivant has left the vacancy's neighbours, and bonds only to O90. That charge's energies and levels are those of the open vacancy with the passivant beside it. This site's other passivants may count from the higher form, so their energies needn't compare with these. Bare: In HSE06's charge +2 the form given has rebonded, so that the defect left the site at which it was made, or spread into the glass. A level to a charge that stayed includes that rearrangement, which needn't be undone when the carrier returns. Bare: In r²SCAN charge +2 lies 0.30 eV lower, by its relaxation alone, once the defect has moved in another way, which isn't counted here. Bare: In charge +1 the atoms ended in different forms in HSE06 and r²SCAN, so part of their difference is one of structure. Bare: In HSE06's charge −1 and −2 the stack has rebonded well beyond the defect, and an atom over 5 Å away has moved by over 1 Å. Its energy and levels include that rearrangement. With the passivant: In HSE06 these atoms have left their sites in the clean stack, by up to 2.5 Å: in charge +3, O211 and O217. The energies and levels of such a charge include that rearrangement. With the passivant: In HSE06's charge +3, −1, −2 and −3 the stack has rebonded well beyond the defect, and an atom over 5 Å away has moved by over 1 Å. Its energy and levels include that rearrangement.", "HSE06": 2.79, "HISS": 3.31, "TASK": 1.68, "r²SCAN": 1.85}], "agreement": {"margin": 0.05, "HISS against HSE06": {"on_each_member's_sign": {"agree": 2, "disagree": 0}, "on_each_pair's_order": {"agree": 0, "disagree": 0, "too_close_to_tell": 1}, "mean_difference": 0.565, "mean_absolute_difference_as_percent_of_the_mean_size": 20.1, "mean_absolute_difference_in_changes_between_members_as_percent_of_their_mean_size": null}, "TASK against HSE06": {"on_each_member's_sign": {"agree": 2, "disagree": 0}, "on_each_pair's_order": {"agree": 0, "disagree": 0, "too_close_to_tell": 1}, "mean_difference": -0.96, "mean_absolute_difference_as_percent_of_the_mean_size": 34.1, "mean_absolute_difference_in_changes_between_members_as_percent_of_their_mean_size": null}, "r²SCAN against HSE06": {"on_each_member's_sign": {"agree": 2, "disagree": 0}, "on_each_pair's_order": {"agree": 0, "disagree": 0, "too_close_to_tell": 1}, "mean_difference": -0.93, "mean_absolute_difference_as_percent_of_the_mean_size": 33.0, "mean_absolute_difference_in_changes_between_members_as_percent_of_their_mean_size": null}}}, {"quantity": "the level 0/−1 with the passivant, in eV over the valence edge of amorphous InGaZnO₄", "methods_and_checks": ["Plane-wave PAW DFT, with waves that fade out about a cutoff of 510 eV and end at 561, the one k-point (¼, ¼, ¼) and 0.01 eV of Gaussian smearing. The meta-GGA r²SCAN and the screened hybrid HSE06 each relaxed all the atoms, at a fixed lattice. The learned potential PET-MAD proposed the forms. Each defect is in its lowest held charge, and a group such as OH is whole unless a note says otherwise. A layer's band edges are calculated apart, in the same functional on a k-mesh, and lined up by the potential at its inner atoms. They are the bulk material's, and lack a thin layer's confinement, though a monolayer's are those of the lone sheet. A crystal's have r²SCAN's shift from spin–orbit coupling, which nothing else has, and a glass's lie in the tails of its bands. Against 10 measured activation energies of H₂'s reaction with dangling bonds and of the H's loss, with zero-point terms, HSE06 was 0.35 eV off on average (16% of their size). That missed our marks, but beat predicting no change between like cases. The others' mean misses were: HISS 0.36 eV (17%), r²SCAN 0.39 eV (18%). At the Si and Ge of a channel, its barriers counted from H₂ in the gas were on average 0.33 eV too low (21%), and its energies to free an H atom 0.48 eV too high (18%). Some of the measured barriers count from H₂ dissolved in the oxide, which could move that first error by 0.1 eV (6%) either way. Those are all in Si, SiGe, SiC or SiO₂, and no other material's, passivant's or step's energy was checked. r²SCAN's anharmonic X–H stretches were on average 2.6% from 12 measured ones, some of them on free surfaces. That failed our check, as it did no better between like cases than predicting no change. Against 10 measured levels of dangling bonds at Si and SiC under SiO₂, HSE06 was 0.58 eV off on average (28% of the gap). That failed our check, as it did no better between like cases than predicting no change. On Si its +1/0 levels were on average 0.31 eV too low (28%), and its 0/−1 levels 0.13 eV too high (12%). On SiC those of a C adatom over a second-layer C, which may not be the measured centre, were 2.01 eV too high (62%). Against 46 measured levels of main-group defects in bulk crystals, placed in the middle of such stacks' channels, HSE06 gave a value for 43, and was 0.13 eV off on average (7% of the gap). That missed our marks, but beat predicting no change between like cases. Against 24 measured levels of transition metals placed likewise, HSE06 was 0.18 eV off on average (13% of the gap). That passed our check. Against 9 measured levels in insulators, which are less surely assigned, HSE06 gave a value for 7, and was 0.54 eV off on average (8% of the insulator's calculated gap), mostly too low. That missed our marks, but beat predicting no change between like cases. Against 36 measured valence offsets at insulators, HSE06 was 0.73 eV off on average (36% of their size), mostly too low. That missed our marks, but beat predicting no change between like cases. HSE06's isotropic hyperfine couplings were a median of 22% from 9 measured ones. That missed our marks, but beat predicting no change between like cases. For amorphous SiO₂ on amorphous InGaZnO₄, the HSE06 barrier for holes from amorphous InGaZnO₄ into amorphous SiO₂, as a mean over its interfaces, is 0.81 eV (51%) under one laboratory's measurement."], "members": [{"member": "F", "note": "In HSE06 these two charges are never the lowest together. Bare: In r²SCAN charge +2 lies 1.98 eV lower, by its relaxation alone, once the defect has moved to a site nearby, which isn't counted here. Bare: In charge +1 the atoms ended in different forms in HSE06 and r²SCAN, so part of their difference is one of structure. ", "HSE06": 2.34, "HISS": 2.82, "TASK": 1.5, "r²SCAN": 1.53}, {"member": "H", "note": "In HSE06 these two charges are never the lowest together. In HSE06's charge +3 the passivant has left the vacancy's neighbours, and bonds only to O92. The vacancy has itself moved or spread, so that charge's energies and levels include a rearrangement. In HSE06's charge +2 the passivant has left the vacancy's neighbours, and bonds only to O92. That charge's energies and levels are those of the open vacancy with the passivant beside it. In HSE06's charge +1 the passivant has left the vacancy's neighbours, and bonds only to O90. That charge's energies and levels are those of the open vacancy with the passivant beside it. This site's other passivants may count from the higher form, so their energies needn't compare with these. Bare: In HSE06's charge +2 the form given has rebonded, so that the defect left the site at which it was made, or spread into the glass. A level to a charge that stayed includes that rearrangement, which needn't be undone when the carrier returns. Bare: In r²SCAN charge +2 lies 0.30 eV lower, by its relaxation alone, once the defect has moved in another way, which isn't counted here. Bare: In charge +1 the atoms ended in different forms in HSE06 and r²SCAN, so part of their difference is one of structure. Bare: In HSE06's charge −1 and −2 the stack has rebonded well beyond the defect, and an atom over 5 Å away has moved by over 1 Å. Its energy and levels include that rearrangement. With the passivant: In HSE06 these atoms have left their sites in the clean stack, by up to 2.5 Å: in charge +3, O211 and O217. The energies and levels of such a charge include that rearrangement. With the passivant: In HSE06's charge +3, −1, −2 and −3 the stack has rebonded well beyond the defect, and an atom over 5 Å away has moved by over 1 Å. Its energy and levels include that rearrangement."}]}]}